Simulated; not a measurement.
{"formula": "MgCdTe2", "space_group": "P-4m2", "property": "Pockels effect", "method": {"name": "r²SCAN perturbation theory for χ⁽²⁾, the Raman tensors and the Born charges, and r²SCAN+rVV10 finite displacements for the vibrations at Γ, in a clamped cell at 0 K and at low optical frequency", "program": "The DFT code, with our own scripts for combining those by Veithen, Gonze and Ghosez's formula", "known_error": "In our tests on ten bulk crystals with gaps over 1.5 eV in r²SCAN, a main entry was typically 16% from the measured one and 0.6 to 1.3 times it, but three or four times off against films of AlN and GaN, and other entries were rougher."}, "notes": ["r is in Voigt's notation, with x, y and z along a, b and c. Symmetry gives the entries that aren't listed, and all change sign in the inverted crystal.", "Each largest value is over all polarisations of the light and directions of the field. The field's sense, which isn't given, is the one that makes r positive, and its parts' signs follow that.", "A field E changes the refractive index n by −n³rE/2.", "The values leave out spin–orbit coupling.", "The remaining notes are on the crystal's structure and ground state.", "The gap in r²SCAN+rVV10 is typically 20 to 30% too narrow, by our tests.", "With spin–orbit coupling a gap in r²SCAN+rVV10 is usually too narrow, so it needn't be nearer the real one than the gap without."], "values": {"largest_r_pm_per_V": 4.23, "largest_n3r_pm_per_V": 62.8, "largest_n3r_over_the_permittivity_along_the_field_pm_per_V": 7.25, "of_the_largest_r": {"light_polarised": "at θ = 53° from z and φ = 0° from x", "field": "at θ = 58° from z and φ = 0° from x", "electrons_part_pm_per_V": 3.54, "ions_part_pm_per_V": 0.69, "clamped_permittivity_along_the_field": 8.67, "vibrations_that_give_most": [{"frequency_cm-1": 43, "part_pm_per_V": 0.64, "kinetic_energy": "63% on Te, 27% on Cd and 11% on Mg"}, {"frequency_cm-1": 137, "part_pm_per_V": 0.11, "kinetic_energy": "70% on Cd and 29% on Te"}]}, "r_pm_per_V": {"r51": 3.75, "r13": 3.48}, "electrons_parts_pm_per_V": {"r51": 3.09, "r13": 3.05}, "ions_parts_pm_per_V": {"r51": 0.66, "r13": 0.43}, "refractive_indices_for_light_polarised": {"across c": 2.464, "along c": 2.448}}, "structure": {"cell": {"a": 4.589, "c": 6.454}, "sites": [["Mg", "1a", 0, 0, 0], ["Cd", "1c", 0.5, 0.5, 0.5], ["Te", "2g", 0, 0.5, 0.2445]], "relaxed_in": "r²SCAN+rVV10", "starting_structure": "a calculated one from the Materials Project"}, "ground_state": {"method": "r²SCAN+rVV10", "program": "dft", "energy_above_hull_meV_per_atom": 3, "magnetic_order": "none"}, "notes_on_the_results": {"notes": ["The electrons' response keeps r²SCAN's own gap, which is about 2.1 eV on its k-mesh, though a mesh can miss the band edges. The cell is clamped, as above its acoustic resonances, so the part that a piezoelectric strain adds is left out.", "The product n³r is largest for about the same light and field as r.", "The ratio of n³r to the clamped permittivity along the field is largest for about the same light and field as r."]}, "run_times": {"this_property": ["r²SCAN DFPT Raman tensors and χ⁽²⁾ with their ground state (4 atoms, 100 k-points, 567-point k-mesh for the density and further k-points of its own for the field's response): 63 s on 16 vCPUs (AMD EPYC).", "r²SCAN+rVV10 finite-difference Γ-point phonons with their ground state (4 atoms, 108 k-points): 36 s on 4 vCPUs (AMD EPYC).", "r²SCAN DFPT permittivity and Born charges with their ground state (4 atoms, 108 k-points, further k-points of its own for the field's response): 43 s on 4 vCPUs (Intel Xeon 6975P-C).", "Together these used 22 vCPU-minutes."]}}